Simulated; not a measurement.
{"material": "amorphous Si₈₄Al₁₆ oxynitride with 10% N", "family": "silicate glasses and oxynitrides", "design": {"base": "Si", "second": "Al", "second_percent": 16, "third": null, "third_percent": 0, "fourth": null, "fourth_percent": 0, "nitrogen": 10}, "nominal_atomic_percent": {"Al": 5.66, "N": 6.46, "O": 58.18, "Si": 29.7}, "method": "The learned potential PET-MAD-S 1.6 cooled 6 melts of about 99 atoms (starting temperature 4100 to 4400 K) at 89 to 97 K/ps, with its pressure corrected to DFT's, to 45% of their starting temperature, and then to 300 K in a few ps. r²SCAN+rVV10 then relaxed each glass's atoms and volume at 0 K. Springs kept the hot anions from pairing. So fast a quench leaves more disorder than a real glass has, and the composition may really crystallise or unmix. VASP then calculated the cells in r²SCAN+rVV10 at one k-point, without spin. A cell counts as relaxed if no force is over 0.15 eV/Å. A learned potential proposes how the ions follow a strain or a field, and directions in which it slides are pinned. That can leave one cell's modulus a fifth too high. The moduli are Voigt's averages, an upper bound. Neighbours are counted within 1.32 times the cation's usual distance to its three nearest anions, and their means are over the cations. The mean bond length averages each kind of bond's median. The formation energy is from the elements' crystals and molecules, whose runs had their own cutoff and k-meshes, with no correction. The electrons' responses are plain r²SCAN's. The spectrum is of independent electrons on a finer mesh, with the empty bands raised by HSE06's shift. Tauc's line is fitted where α is 30,000 to 200,000 per cm, and no gap is given where it ends well below the cells' lowest transitions. The index is at 633 nm, from ε∞ in a finite field, with that spectrum's dispersion.", "check_against_measurements": {"summary": "Against measurements on dense films and bulk glasses of oxides and oxynitrides, this method's mean error, and its root-mean-square error in a change, were: density 1% low and 5% (45 cases); Young's modulus 18% low and 21% (29 cases); index 1% high and 3% (34 cases); dielectric constant κ 3% low and 37% (76 cases); Tauc gap 13% low and 23% (31 cases, and 1 with no value). Over amorphous materials of all sorts, they were 1% high and 2% for 50 bond lengths, and 1% high and 13% for 53 coordination numbers. No formation energy or thermal conductivity was compared.", "properties": {"density": {"bar": "met", "least_change_taken_as_resolved": "12%"}, "Young's modulus": {"bar": "missed, with an error in a change of 21% (23% among films), against a bar of 11% and 64% for predicting no change", "least_change_taken_as_resolved": "26%"}, "refractive index": {"bar": "missed, with an error in a change of 4.1% among films, against a bar of 3.5% and 19% for predicting no change", "least_change_taken_as_resolved": "7%"}, "dielectric constant κ": {"bar": "missed, with an error in a change of 37% (45% among films), against a bar of 15% and 90% for predicting no change", "least_change_taken_as_resolved": "45%"}, "Tauc gap": {"bar": "missed, with an error in a change of 23%, against a bar of 9% and 39% for predicting no change", "least_change_taken_as_resolved": "26%"}, "mean bond length": {"bar": "missed, with an error in a change of 2.7% among films, against a bar of 2% and 22% for predicting no change", "least_change_taken_as_resolved": "4%"}, "mean coordination number": {"bar": "missed, with an error in a change of 13% (15% among films), against a bar of 10% and 69% for predicting no change", "least_change_taken_as_resolved": "17%"}}}, "density_g_per_cm3": {"mean": 2.385, "standard_error": 0.05, "cells": 6}, "youngs_modulus_gpa": {"mean": 84.928, "standard_error": 4.887, "cells": 6}, "refractive_index": {"mean": 1.532, "standard_error": 0.013, "cells": 4}, "static_dielectric_constant": {"mean": 4.464, "standard_error": 0.119, "cells": 4}, "tauc_gap_ev": {"mean": 6.385, "standard_error": 0.282, "cells": 4}, "mean_coordination": {"mean": 4.005, "standard_error": 0.014, "cells": 6}, "mean_bond_length_angstrom": {"mean": 1.657, "standard_error": 0.002, "cells": 6}, "formation_energy_ev_per_atom": {"mean": -2.755, "standard_error": 0.012, "cells": 6}, "reuss_lower_bound_on_youngs_modulus_gpa": 78.299, "neighbours": {"Al": {"N": {"number": 0.676, "median_distance_angstrom": 1.837}, "O": {"number": 3.382, "median_distance_angstrom": 1.757}}, "N": {"Al": {"number": 0.605, "median_distance_angstrom": 1.837}, "Si": {"number": 2.395, "median_distance_angstrom": 1.725}}, "O": {"Al": {"number": 0.332, "median_distance_angstrom": 1.757}, "Si": {"number": 1.769, "median_distance_angstrom": 1.621}}, "Si": {"N": {"number": 0.517, "median_distance_angstrom": 1.725}, "O": {"number": 3.477, "median_distance_angstrom": 1.621}}}, "spectrum": {"note": "Near and below the gap it includes the defect states that so fast a quench leaves.", "photon_energy_ev": [5.4, 5.9, 6.4, 6.9, 7.4, 7.9, 8.4, 8.9, 9.4], "epsilon_2": [0.003, 0.012, 0.031, 0.084, 0.175, 0.315, 0.498, 0.721, 0.992]}, "notes_on_the_results": {"remarks": ["HSE06's highest filled and lowest empty levels at Γ, which may be a defect's, lie 4.71, 5.20, 5.69, 5.21 eV apart in the cells. It puts the six levels on each side of the gap 1.05 eV further apart, on average, than r²SCAN does.", "Tauc's line is fitted to the cells' mean r²SCAN spectrum of independent electrons, raised by that much, where α is 30,000 to 200,000 cm⁻¹. α first reaches 10,000 cm⁻¹ at 6.70 eV and 100,000 cm⁻¹ at 8.30 eV.", "The cells' own indices are 1.502, 1.567, 1.531, 1.527, and those cells' mean density is 2.356 g/cm³."]}, "run_times": ["melt and quench on the learned potential PET-MAD-S 1.6 (with VASP's single points, to correct its pressure), 6 runs (99 atoms): 5,184 to 7,441 s each on 4 vCPUs (AMD EPYC).", "r²SCAN+rVV10 relaxation in VASP, 6 runs (99 atoms): 277 to 440 s each on 16 vCPUs (AMD EPYC, Intel Xeon).", "r²SCAN response to a field in VASP, 4 runs (99 atoms): 747 to 1,707 s each on 16 vCPUs (AMD EPYC, Intel Xeon).", "r²SCAN response to a field in VASP (again, by damped steps, as the Born charges had missed their sum rule) (99 atoms): 1,882 s on 16 vCPUs (AMD EPYC).", "r²SCAN+rVV10 force constants in VASP, 4 runs (99 atoms): 494 to 765 s each on 16 vCPUs (AMD EPYC).", "r²SCAN+rVV10 elastic constants in VASP, 6 runs (99 atoms): 658 to 1,264 s each on 16 vCPUs (AMD EPYC, Intel Xeon).", "HSE06 levels in VASP, 4 runs (99 atoms): 141 to 241 s each on 16 vCPUs (AMD EPYC, Intel Xeon).", "r²SCAN optical spectrum in VASP, 4 runs (99 atoms): 470 to 830 s each on 16 vCPUs (AMD EPYC, Intel Xeon)."]}